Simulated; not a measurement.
{"formula": "RbMgCrF6", "space_group": "Imma", "property": "effective masses", "method": {"name": "r²SCAN+U without spin–orbit coupling or phonons, as the bare bands' conductivity masses, averaged over each edge's carriers at 300 K", "program": "The DFT code and BoltzTraP2 26.3.1"}, "notes": ["A carrier's mass is the harmonic mean over directions.", "The distance to the next band is the least at one k-point, among the states within 0.1 eV of the edge.", "A density-of-states mass is that of one band with both spins which would hold as many carriers.", "The moments are held in their order, which a real crystal may have lost at 300 K. Another order, even of nearly the same energy, can halve or double a heavy mass.", "Values are capped at 50 mₑ. A heavier mass is only rough, and the interpolation's noise can make it far too light.", "These masses can depend strongly on the U, and with the same U two codes differed by a quarter in one of our tests. Real carriers in such a crystal may hop as small polarons, which are left out.", "Coordinates of k are in the reciprocal axes of the conventional cell.", "The remaining notes are on the crystal's structure and ground state.", "In our tests on five chlorides and bromides, the gap in r²SCAN with a U was up to 1.5 eV too narrow. We have tested no fluoride, whose gap may be several eV too narrow.", "r²SCAN+U can choose the wrong magnetic order, or give one to a crystal that really has none."], "caution": "Some of these results are doubtful; see the notes after them.", "structure": {"cell": {"a": 7.179, "b": 7.221, "c": 10.258}, "sites": [["Rb", "4e", 0, 0.25, 0.6044], ["Mg", "4c", 0.25, 0.25, 0.25], ["Cr", "4a", 0, 0, 0], ["F", "4e", 0, 0.25, 0.3206], ["F", "4e", 0, 0.25, 0.9337], ["F", "16j", 0.1912, 0.0515, 0.122]], "relaxed_in": "r²SCAN+U (U = 1 eV on Cr)", "starting_structure": "a calculated one from the Alexandria database"}, "values": {"electron_mass_mₑ": 2.6, "electron_masses_by_direction_mₑ": {"along b": 0.89, "along c": "over 50", "along a": "over 50"}, "electron_density_of_states_mass_mₑ": 4.2, "effective_density_of_conduction_states_at_300_K_per_cm3": 2.2e+20, "conduction_bottom_at": "Γ", "distance_to_the_next_conduction_band_of_its_spin_eV": 0.83, "distance_to_the_conduction_bottom_of_the_other_spin_eV": 1.19, "hole_mass_mₑ": 11, "hole_masses_by_direction_mₑ": {"along b": 4.2, "along a": "over 50", "along c": "over 50"}, "hole_density_of_states_mass_mₑ": 8.7, "effective_density_of_valence_states_at_300_K_per_cm3": 6.5e+20, "valence_top_at": "zone-boundary point k = (0, 0, 1)", "distance_to_the_next_valence_band_of_its_spin_eV": 0.0, "distance_to_the_valence_top_of_the_other_spin_eV": 1.78}, "ground_state": {"method": "r²SCAN+U", "program": "dft", "energy_above_hull_meV_per_atom": 0, "magnetic_order": "ferromagnetic", "kind_of_order_is_decided_in_this_method": false}, "notes_on_the_results": {"notes": ["Electrons, whose edge lies at Γ: 0.89 mₑ along b, 51 along c and 64 along a, with a harmonic mean of 2.58. Their density-of-states mass, that of one band with both spins which would hold as many carriers as all their valleys do, is 4.19 mₑ. At the edge's own wavevector, the next band of its spin lies 0.93 eV higher. Among the states within 0.1 eV of the edge, that vertical distance falls to about 0.83 eV. The other spin's edge lies about 1.19 eV higher.", "Holes, whose edge lies at the zone-boundary point k = (0, 0, 1): 4.16 mₑ along b, 61 along a and 70 along c, with a harmonic mean of 11.1. Their density-of-states mass, that of one band with both spins which would hold as many carriers as all their valleys do, is 8.72 mₑ. At the edge's own wavevector, the next band of its spin lies 0.12 eV lower. Among the states within 0.1 eV of the edge, that vertical distance falls to zero. The other spin's edge lies about 1.78 eV lower.", "The remaining notes are on the crystal's structure and ground state.", "The magnetic order is undecided, since the lowest states are too close to rank with confidence."], "on_the_method": {"known_error": "We have no test on magnets or on bands as narrow as its holes', whose masses depend strongly on the functional and the U, and whose real carriers often hop as small polarons."}}, "run_times": {"this_property": ["r²SCAN+U single point with band energies, 5 runs (18 atoms, 6×6×6 k-mesh, spin-polarised): from 33 s (bands at 248 k-points) to 53 s (bands at 320 k-points) on 16 vCPUs (Intel Xeon), summing to 3.3 min.", "BoltzTraP2, band interpolation and Boltzmann transport (18 atoms, 7 bands, 506 irreducible k-points): 8 s on 4 vCPUs (AMD EPYC).", "Together these used 53 vCPU-minutes."]}}